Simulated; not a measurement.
{"formula": "BaPr2MnS5", "space_group": "I4/mcm", "property": "surface energy and band edges", "of": {"face": "(1 0 1)", "terminations": ["S, with BaMn at 0.24 Å beneath it as cut", "Pr, with S at 1.00 Å beneath it as cut"]}, "method": {"name": "r²SCAN on a slab, with HSE06 for the band edges that are marked so", "program": "our DFT code", "known_error": "Magnets with a gap are untested, and on ten faces of other crystals ionisation energies were on average 0.8 eV too low in r²SCAN and 0.4 eV off in HSE06, and up to 1.7 and 1.1 too low."}, "notes": ["The slab was started in the crystal's magnetic order, and no other was tried at the face.", "The band edges are the crystal's own, and leave out the face's states in the gap, which either side may hold.", "The moments are sizes, for each element's outermost atoms, however deep those lie. Each is within a sphere whose radius is about 0.4 of its atom's shortest bond, so a change in that bond at the face changes the value by that alone.", "The cut breaks 11.0 Pr–S (2.81 to 3.10 Å), 7.9 Ba–S (3.42 to 3.45 Å) and 1.6 Mn–S (2.33 Å) bonds per nm², for the two new faces together.", "The slab's two sides differ, so its energy and stress are their means, and any pair of numbers is in the order of the terminations.", "The slab's atoms weren't shaken in DFT, so any distortion that orders the orbitals at the face may have been missed. In our tests with a U on six faces whose ions have a choice of orbitals, shaking lowered two surface energies, by 12 and 23%.", "The band edges leave out the 4f levels of Pr, which may really lie in the gap and set the ionisation energy or the affinity.", "The slab is bare and stoichiometric. A learned potential (PET-OMat) chose its cut and starting positions, from which r²SCAN relaxed it, with its middle held. A reconstruction may have been missed.", "The remaining notes are on the crystal's structure and ground state.", "Pr is calculated as trivalent, with its 4f electrons held in the core, so their moment and levels are left out. Its PAW file is pslibrary's, regenerated with an added f projector that was set by agreement with VASP.", "r²SCAN can choose the wrong magnetic order, or give one to a crystal that really has none."], "caution": "The crystal's structure or ground state is in some doubt; see the notes after the results.", "values": {"mean_surface_energy_J_per_m2": 0.81, "ionisation_energy_eV": [4.44, 4.17], "electron_affinity_eV": [3.03, 2.77], "ionisation_energy_hse06_eV": [4.95, 4.69], "electron_affinity_hse06_eV": [2.84, 2.58], "filled_surface_states_above_valence_top_eV": 0.13, "mean_tensile_surface_stress_averaged_over_directions_N_per_m": 0.3, "outer_atoms_move_out_from_slab_middle_A": [{"S": -0.05}, {"Pr": -0.4}], "moment_within_spheres_of_topmost_atoms_μB": [{"Mn": 3.99}, {"Mn": 4.07}], "their_moment_within_spheres_in_the_crystal_μB": [{"Mn": 3.99}, {"Mn": 3.99}]}, "structure": {"cell": {"a": 7.963, "c": 13.801}, "sites": [["Ba", "4a", 0, 0, 0.25], ["Pr", "8h", 0.1618, 0.6618, 0], ["Mn", "4b", 0, 0.5, 0.25], ["S", "4c", 0, 0, 0], ["S", "16l", 0.1508, 0.6508, 0.3659]], "relaxed_in": "r²SCAN", "starting_structure": "a measured one from the Crystallography Open Database", "slab": {"atoms": 54, "thickness_A": 20.7, "surface_cell": {"a": 7.96, "b": 8.91, "gamma": 116.6}}}, "ground_state": {"method": "r²SCAN", "program": "our DFT code", "energy_above_hull_meV_per_atom": 0, "magnetic_order_without_4f_moments": "antiferromagnetic"}, "notes_on_the_results": {"notes": ["Another cut of this face gives 0.75 J/m².", "The remaining notes are on the crystal's structure and ground state.", "Without a U, the gap in r²SCAN of a compound with moments on an open d shell can be several times too narrow."]}, "run_times": {"this_property": ["The learned potential PET-OMat, first guess at the structure, which DFT may not use (18 atoms): 10 s on 4 vCPUs (AMD EPYC).", "The learned potential PET-OMat, screening and relaxations of candidate slabs, 4 runs (at most 96 atoms): from 89 s (1 face) to 5.4 min (12 faces) on 16 vCPUs (AMD EPYC), summing to 10 min.", "Our DFT code, r²SCAN relaxation in a fixed cell, 10 runs (spin-polarised, cell with vacuum): from 51 s (36 atoms, 6 k-points, 5 steps) to 3.7 min (108 atoms, 4 k-points, 6 steps) on 16 vCPUs (AMD EPYC), summing to 19 min.", "Our DFT code, r²SCAN single point, 18 runs (spin-polarised): from 20 s (36 atoms, 4 k-points, cell with vacuum) to 3.5 min (108 atoms, 6 k-points, cell with vacuum) on 16 vCPUs (AMD EPYC), summing to 18 min.", "Our DFT code, r²SCAN single point, 3 runs (18 atoms, spin-polarised): from 43 s (30 k-points) to 60 s (36 k-points) on 4 vCPUs (AMD EPYC), summing to 2.5 min.", "Our DFT code, r²SCAN single point with band energies, 5 runs (spin-polarised, cell with vacuum): from 2.6 min (54 atoms, 9 k-points, bands at 20 k-points) to 9.4 min (108 atoms, 6 k-points, bands at 17 k-points) on 16 vCPUs (AMD EPYC), summing to 22 min.", "Our DFT code, r²SCAN single point with band energies (18 atoms, 16 k-points, bands at 1 k-point, spin-polarised): 19 s on 4 vCPUs (AMD EPYC).", "Our DFT code, HSE06 single point with band energies (18 atoms, 16 k-points, bands at 2 k-points, spin-polarised): 3.4 min on 16 vCPUs (AMD EPYC).", "Our DFT code, HSE06 single point, 2 runs (72 atoms, 2 k-points, spin-polarised, cell with vacuum): 43 to 47 min each on 32 vCPUs.", "Our DFT code, HSE06 single point, 3 runs (36 atoms, 4 k-points, spin-polarised, cell with vacuum): 27 to 30 min each on 16 vCPUs (AMD EPYC), summing to 85 min.", "Together these used 91 vCPU-hours.", "These runs were for 5 cuts of its faces together."]}}